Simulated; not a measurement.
{"formula": "AcNiSi3", "space_group": "I4mm", "property": "plasma frequency and Fermi velocity", "method": {"name": "r²SCAN", "program": "The DFT code and BoltzTraP2 26.3.1", "known_error": "In our tests on 28 metals, its plasma frequencies missed the measured ones by 13% in the median and were mostly too high, most of all in the magnets Fe and FeSn, at 1.7 and 2.6 times the measured."}, "notes": ["BoltzTraP2 interpolated the bands from 210 irreducible k-points. The sums over the Fermi surface are at 300 K, without spin–orbit coupling. The plasma frequency is Drude's, unscreened. All electrons are taken to have one mean free path λ, which isn't calculated. Correlations that make electrons heavier are left out."], "values": {"plasma_frequency_eV": 4.71, "rms_fermi_velocity_1e5_m_per_s": 8.59, "resistivity_times_mean_free_path_1e-16_ohm_m2": 19.8, "lowest_plasma_frequency_eV": 2.38, "highest_plasma_frequency_eV": 5.51, "resistivity_times_mean_free_path_along_best_axis_1e-16_ohm_m2": 14.9, "resistivity_times_mean_free_path_along_worst_axis_1e-16_ohm_m2": 57.9}, "structure": {"cell": {"a": 4.318, "c": 9.63}, "sites": [["Ac", "2a", 0, 0, 0], ["Ni", "2a", 0, 0, 0.3484], ["Si", "2a", 0, 0, 0.602], ["Si", "4b", 0, 0.5, 0.2465]], "relaxed_in": "r²SCAN", "starting_structure": "a calculated one from the Alexandria database"}, "ground_state": {"method": "r²SCAN", "program": "dft", "energy_above_hull_meV_per_atom": 0, "magnetic_order": "none"}, "notes_on_the_results": {"notes": ["The plasma frequency is 5.51 eV in the ab plane and 2.38 along c, with a root mean square of 4.71. On their own k-mesh, these sums have 0.21 states per eV and atom at the Fermi level.", "The resistivity times λ is 14.9 × 10⁻¹⁶ Ω m² in the ab plane and 57.9 along c, with a harmonic mean of 19.8."]}, "run_times": {"this_property": ["r²SCAN single point with band energies, 3 runs (5 atoms, 512 k-points): from 21 s (bands at 89 k-points) to 47 s (bands at 210 k-points) on 4 vCPUs (Intel Xeon), summing to 1.8 min.", "BoltzTraP2, band interpolation and Boltzmann transport, 2 runs (5 atoms): 8 s (4 bands, 89 irreducible k-points) and 11 s (5 bands, 210 irreducible k-points) on 4 vCPUs (AMD EPYC).", "Together these used 8.5 vCPU-minutes."]}}